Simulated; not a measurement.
{"formula": "K2Li2ThS4", "space_group": "C2/m", "property": "effective masses", "method": {"name": "r²SCAN without spin–orbit coupling or phonons, as the bare bands' conductivity masses, averaged over each edge's carriers at 300 K", "program": "The DFT code and BoltzTraP2 26.3.1", "known_error": "We have no test on the bands of thorium, whose masses depend strongly on the functional."}, "notes": ["A carrier's mass is the harmonic mean over directions.", "The distance to the next band is the least at one k-point, among the states within 0.1 eV of the edge.", "In reality an actinide's 5f bands are much changed by spin–orbit coupling and by correlation, which are left out, so the figures for any edge that is made of them are only a rough guide.", "Coordinates of k are in the reciprocal axes of the conventional cell.", "The remaining notes are on the crystal's structure and ground state.", "The gap in r²SCAN is typically 20 to 30% too narrow, by our tests."], "values": {"electron_mass_mₑ": 1.1, "electron_masses_by_direction_mₑ": {"along c": 0.73, "along b": 0.76, "normal to the bc plane": 39}, "electron_density_of_states_mass_mₑ": 2.0, "effective_density_of_conduction_states_at_300_K_per_cm3": 7e+19, "conduction_bottom_at": "zone-boundary point k = (1, 0, 0)", "distance_to_the_next_conduction_band_eV": 0.75, "hole_mass_mₑ": 2.9, "hole_masses_by_direction_mₑ": {"at 6° from a": 1.6, "along b": 3.5, "at 6° from the normal to the ab plane": 7.4}, "hole_density_of_states_mass_mₑ": 4.3, "effective_density_of_valence_states_at_300_K_per_cm3": 2.3e+20, "valence_top_at": "zone-boundary point k = (1, 0, 0)", "distance_to_the_next_valence_band_eV": 0.03}, "structure": {"cell": {"a": 14.983, "b": 4.152, "c": 7.537, "beta": 110.73}, "sites": [["K", "4i", 0.1395, 0, 0.5646], ["Li", "4i", 0.3158, 0, 0.0108], ["Th", "2a", 0, 0, 0], ["S", "4i", 0.1981, 0, 0.1693], ["S", "4i", 0.4814, 0, 0.2351]], "relaxed_in": "r²SCAN", "starting_structure": "a calculated one from the Alexandria database"}, "ground_state": {"method": "r²SCAN", "program": "dft", "energy_above_hull_meV_per_atom": 20, "magnetic_order": "none"}, "run_times": {"this_property": ["r²SCAN single point with band energies (9 atoms, 48 k-points, bands at 80 k-points): 10 s on 4 vCPUs (AMD EPYC).", "r²SCAN single point with band energies, 4 runs (9 atoms, 48 k-points): from 7 s (bands at 257 k-points) to 25 s (bands at 320 k-points) on 16 vCPUs (Intel Xeon), summing to 49 s.", "BoltzTraP2, band interpolation and Boltzmann transport (9 atoms, 6 bands, 580 irreducible k-points): 7 s on 4 vCPUs (AMD EPYC).", "Together these used 14 vCPU-minutes."]}}